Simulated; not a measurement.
{"material": "amorphous Si₅₉B₃₁Ti₁₀ oxide", "nominal_atomic_percent": {"B": 10.9, "O": 64.85, "Si": 20.74, "Ti": 3.51}, "how_its_cells_were_made": "The learned potential PET-MAD-S 1.6 cooled 6 melts of about 100 atoms (starting temperature 4200 to 4500 K) at 120 K/ps, with its pressure corrected to DFT's, to 45% of their starting temperature, and then to 300 K in a few ps. VASP, in r²SCAN+rVV10 without spin, then relaxed each glass's atoms and volume at 0 K. Springs kept the hot anions from pairing. So fast a quench leaves more disorder than a real glass has, and the composition may really crystallise or unmix.", "cell": "Number 2 of 6. One cell's values scatter about the glass's.", "atoms_in_the_cell": {"B": 12, "O": 66, "Si": 21, "Ti": 3}, "structure": {"method": "A learned potential's quench, last relaxed in r²SCAN+rVV10 by our DFT code.", "cubic_cell_side_angstrom": 11.231, "positions_angstrom": {"B": [[0.58, 0.66, 6.26], [8.63, 4.45, 11.13], [9.28, 7.93, 0.67], [10.11, 9.26, 2.44], [8.62, 4.43, 6.56], [7.64, 4.8, 4.15], [5.15, 10.05, 1.61], [4.09, 8.27, 0.69], [0.45, 3.51, 3.79], [11.08, 4.24, 6.21], [9.52, 10.29, 7.99], [2.82, 2.86, 3.32]], "O": [[4.26, 5.12, 5.24], [5.67, 6.88, 6.87], [3.67, 9.2, 11.01], [3.4, 6.28, 8.23], [9.5, 8.42, 3.33], [5.07, 2.62, 5.8], [6.43, 4.16, 4.07], [7.97, 3.21, 10.66], [2.55, 1.62, 2.81], [5.89, 6.28, 2.05], [9.87, 7.33, 10.83], [7.89, 0.54, 10.56], [4.76, 7.66, 4.58], [9.81, 4.38, 0.68], [8.21, 10.57, 7.69], [3.12, 10.31, 8.79], [1.02, 4.65, 6.8], [8.15, 5.46, 3.06], [3.85, 6.95, 0.49], [4.78, 8.74, 1.78], [2.32, 10.43, 3.58], [1.69, 0.16, 6.87], [6.16, 9.34, 6.28], [5.6, 3.35, 9.45], [9.62, 7.08, 8.24], [9.92, 9.07, 1.12], [6.36, 10.34, 1.03], [8.47, 9.85, 5.19], [6.72, 0.59, 5.87], [7.51, 5.12, 0.46], [0.98, 1.5, 9.4], [2.33, 6.93, 5.06], [9.73, 7.43, 5.69], [7.32, 7.55, 4.79], [8.4, 4.76, 5.27], [0.35, 0.45, 4.93], [4.96, 8.38, 8.89], [0.9, 3.15, 0.27], [4.41, 4.41, 0.83], [8.9, 5.14, 9.79], [5.96, 5.97, 9.22], [4.13, 3.22, 3.44], [5.78, 1.61, 0.41], [7.6, 4.27, 7.48], [4.52, 0.51, 4.32], [9.87, 1.79, 0.61], [2.93, 9.12, 6.47], [10.26, 9.41, 7.27], [8.16, 7.47, 1.29], [3.49, 5.99, 2.88], [0.8, 7.51, 7.07], [5.5, 10.79, 9.86], [4.29, 0.28, 6.86], [0.73, 9.05, 5.0], [0.34, 5.87, 9.41], [2.14, 3.89, 9.24], [10.99, 10.22, 2.84], [4.28, 11.05, 1.89], [10.99, 3.76, 4.93], [3.19, 2.08, 10.72], [10.24, 10.95, 8.95], [10.99, 3.12, 2.67], [1.82, 3.66, 3.77], [9.66, 2.14, 9.21], [10.93, 1.37, 7.02], [9.93, 4.32, 6.98]], "Si": [[8.76, 8.31, 4.73], [3.72, 6.41, 4.42], [10.83, 1.2, 8.65], [4.42, 5.85, 1.56], [3.43, 0.3, 3.15], [5.97, 7.86, 5.64], [3.02, 10.58, 7.21], [1.76, 8.17, 5.89], [0.79, 10.37, 4.07], [10.42, 7.83, 7.08], [5.0, 3.79, 4.68], [10.73, 3.11, 1.08], [8.84, 1.84, 10.58], [1.77, 2.65, 10.23], [10.03, 6.31, 9.6], [7.45, 6.09, 1.73], [5.16, 1.01, 5.71], [7.4, 10.41, 6.27], [4.34, 9.67, 9.63], [4.92, 6.85, 8.32], [6.38, 0.22, 11.06]], "Ti": [[6.99, 4.49, 9.17], [4.76, 2.94, 11.0], [1.74, 5.37, 8.33]]}}, "density": {"method": "The volume that VASP's r²SCAN+rVV10 gave after the learned potential's quench.", "known_error": "It was 4% from the measured density (root mean square) in 45 oxide glasses and dense films.", "g_per_cm3": 2.25}, "thermal_conductivity": {"method": "Calculated by the harmonic theory of Allen and Feldman, in r²SCAN+rVV10 without spin, by our plane-wave PAW DFT code. That relaxed the cell's atoms again at its volume, to 0.003 eV/Å, and found its force constants by perturbation theory, at 500 eV and Γ. They were interpolated to 4×4×4 wavevectors, with the long-ranged forces of the Born charges. A mode's diffusivity sums its couplings to the others by the heat flux, and we gave that sum's delta function a Gaussian's standard deviation of 1.6 meV, which is four spacings of the lower half of the modes. The modes have Bose–Einstein statistics, and the structure is frozen at every temperature. Anharmonicity, the long free paths of sound waves, any electrons' heat and a film's interfaces are left out.", "known_error": "It usually reads low, and it failed its check on films. For about 55 bulk oxide glasses at room temperature, it gave a median 0.8 of the measured value, and 0.65 to 1.1 for eight in ten. About a quarter of those were measured as diffusivities, which we multiplied by our own heat capacities. For 19 oxide and nitride films the median was 0.8 too, but that range was 0.5 to 1.6, and it predicted the changes between one laboratory's films no better than assuming none. In–Zn and In–Ga–Zn oxides read 0.45 to 0.75, and no oxide of Hf or Zr could be checked. Other temperatures are nearly unchecked, and the cold values can be much lower still, as Si₃N₄'s was at 100 K.", "at_300_k_w_per_m_k": 0.801, "along_x_y_and_z_at_300_k_w_per_m_k": [0.885, 0.734, 0.784], "by_temperature_w_per_m_k": {"100 K": 0.411, "150 K": 0.559, "200 K": 0.664, "250 K": 0.741, "300 K": 0.801, "400 K": 0.888, "500 K": 0.947, "600 K": 0.987}}, "dielectric_response": {"method": "Perturbation theory in r²SCAN+rVV10 by our DFT code, on a shifted 2×2×2 mesh, with the ions' part from the harmonic modes at Γ. One soft mode can dominate that part in a cell.", "known_error": "These weren't themselves checked against measurements. In 356 oxide cells both constants were a median 2% above those of a method in VASP, whose static constant erred by about 25% against measured oxides. That one was 1.6 to 1.8 times too high for five of nine films with much La or Zr, and only 0.4 to 0.6 of the four highest measured constants, those of Nb₂O₅, SrTa₂O₆, LaLuO₃ and a bismuth borate.", "electronic_dielectric_constant": 2.34, "static_dielectric_constant": 4.28, "mean_born_charges_e": {"B": 2.35, "O": -1.67, "Si": 3.32, "Ti": 3.94}}, "run_times": ["r²SCAN+rVV10 relaxation, perturbation theory with a field and Allen–Feldman sums in our DFT code (102 atoms): 461 s on 16 vCPUs (AMD EPYC)."]}